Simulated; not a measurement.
{"formula": "NiWO4", "space_group": "P2/c", "property": "the gap and the moments in HISS, a hybrid with two range separations", "method": {"name": "a middle-range hybrid, starting from the crystal as relaxed in r²SCAN+U (U = 2.4 eV on Ni and 3 eV on W)", "program": "dft", "run_in": "HISS", "in_general": "HISS has exact exchange only at middle range (Lucero et al., 2012). Spin–orbit coupling and zero-point motion are left out. Allowing for those, in our tests it usually beat HSE06 in main-group semiconductors above 1.5 eV (tetrahedral ones mostly within 0.3), copper and silver halides, and wide-gap ionic crystals, though there it stays too narrow. Narrower gaps were too wide, and transition-metal oxides' by up to 3 eV. The DFT code gives the levels and the moments, and our own scripts find the band edges among them.", "caveats": ["The authors of HISS fitted its three parameters partly to the band gaps of a small set of solids, and this crystal may have been among them."]}, "notes": ["The DFT code calculated the crystal as relaxed in r²SCAN+U, with no atom moved and in its magnetic order, in HISS, which has exact exchange only at middle range, on PBE: at most 36%, where two electrons are 0.8 Å apart, and none where they meet or are far apart."], "structure": {"cell": {"a": 4.611, "b": 5.674, "c": 4.918, "beta": 89.97}, "sites": [["Ni", "2e", 0, 0.1581, 0.25], ["W", "2f", 0.5, 0.6799, 0.25], ["O", "4g", 0.2421, 0.1227, 0.5967], ["O", "4g", 0.2809, 0.392, 0.068]], "relaxed_in": "r²SCAN+U (U = 2.4 eV on Ni and 3 eV on W)", "starting_structure": "a measured one from the Crystallography Open Database"}, "values": {"band_gap_by_HISS_in_eV": 4.81, "excess_of_the_least_direct_gap_over_the_band_gap_by_HISS_in_eV": 0.18}, "notes_on_the_results": {"notes": ["Band gap (HISS): 4.81 eV, indirect. The least direct gap is 4.99 eV. That is in the zone of the magnetic cell, which is twice as large as the crystal's primitive cell and folds its bands. r²SCAN+U's own gap is 3.14 eV, and its least direct gap is 3.28 eV.", "Moments in HISS: Ni 1.74 (1.70 before) μB, with a net moment of 0.00 μB per formula unit."]}, "run_times": {"this_calculation": ["HISS single point with band energies (24 atoms, 24 k-points, bands at 9 k-points, spin-polarised): 7.3 min on 16 vCPUs (AMD EPYC)."]}}